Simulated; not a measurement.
{"formula": "Ba3Ag2Si4", "space_group": "C2/m", "property": "magnetic ground state among collinear orders", "method": {"name": "r²SCAN", "program": "dft", "known_error": "On metals with no moment on V to Ni or in an f shell in our tests, it told rightly whether a magnet has a net moment or is an antiferromagnet in 4 of 7, gave moments to 7 of 18 that have no magnetic order, and made weak magnets' moments several times too large. Its competing phases and elements may have used any of our builds. Put on one zero, their energies agreed within 0.13 meV per atom in nine of ten, but about one magnetic run in fifty ended in another state."}, "notes": ["This is the lowest state found from two collinear starts."], "caution": "Some of these results are doubtful; see the notes after them.", "values": {"magnetic_order": "ferromagnetic", "kind_of_order_is_decided_in_this_method": false, "net_moment_μB_per_formula_unit": 0.37, "magnetisation_T": 0.018, "spin_polarisation_at_fermi_level_percent": -5}, "structure": {"cell": {"a": 12.593, "b": 4.271, "c": 9.145, "beta": 94.71}, "sites": [["Ba", "2a", 0, 0, 0], ["Ba", "4i", 0.3328, 0, 0.3323], ["Ag", "4i", 0.3896, 0, 0.723], ["Si", "4i", 0.0493, 0, 0.398], ["Si", "4i", 0.2783, 0, 0.9454]], "relaxed_in": "r²SCAN", "starting_structure": "a calculated one from the Alexandria database"}, "ground_state": {"method": "r²SCAN", "program": "dft", "energy_above_hull_meV_per_atom": 67}, "notes_on_the_results": {"notes": ["The polarisation is averaged over about 0.1 eV, and is negative since it favours the minority spin.", "The magnetic order is undecided, since no order with opposed spins was tried. The values are for parallel spins. The moment lies between the atoms. DFT often gives a metal weak moments that the real one lacks, so this one's may not be real."]}}